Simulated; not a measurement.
{"formula": "C12H26Cl2N2O4Pd", "space_group": "P-1", "property": "electric field gradients and quadrupole couplings", "method": {"name": "r²SCAN+rVV10", "program": "dft", "known_error": "In our tests on 74 crystals, 83 quadrupole couplings of various elements lay typically 10% from the measured ones, and within 25% four times in five, though small ones can be far off."}, "notes": ["The gradients are for atoms at rest. Vzz is the tensor's principal value of largest size. A coupling is the size of eQVzz/h, for the isotope's tabulated quadrupole moment Q (Stone, IAEA, INDC(NDS)-0833, 2021). A site's number counts its element's sites in the structure's order.", "Our tests had no ²H, and no ¹⁴N in a molecule. Where water or a CH₃, NH₃ or NH₄ group turns, a measured coupling is an average, and can be far smaller.", "The remaining notes are on the crystal's structure and ground state.", "In a crystal of molecules, the gap in r²SCAN+rVV10 was typically 35 to 45% narrower than by G₀W₀ in our tests."], "caution": "Some of these results are doubtful; see the notes after them.", "structure": {"cell": {"a": 6.521, "b": 7.73, "c": 7.763, "alpha": 84.04, "beta": 81.16, "gamma": 87.53}, "sites": [["N", "2i", 0.257, 0.8539, 0.9033], ["H", "2i", 0.0328, 0.5103, 0.6484], ["H", "2i", 0.0604, 0.022, 0.6346], ["H", "2i", 0.1168, 0.373, 0.8253], ["H", "2i", 0.1354, 0.6074, 0.9744], ["H", "2i", 0.205, 0.2923, 0.4445], ["H", "2i", 0.2003, 0.7322, 0.6863], ["H", "2i", 0.2669, 0.9784, 0.4644], ["H", "2i", 0.3253, 0.5374, 0.234], ["H", "2i", 0.3745, 0.3997, 0.555], ["H", "2i", 0.3781, 0.922, 0.9288], ["H", "2i", 0.4089, 0.6105, 0.9344], ["H", "2i", 0.41, 0.7559, 0.2087], ["H", "2i", 0.4565, 0.8071, 0.6738], ["Pd", "1a", 0, 0, 0], ["C", "2i", 0.07, 0.375, 0.6955], ["C", "2i", 0.2276, 0.9993, 0.6034], ["C", "2i", 0.2503, 0.3055, 0.573], ["C", "2i", 0.2694, 0.6774, 0.9962], ["C", "2i", 0.2854, 0.6729, 0.1894], ["C", "2i", 0.2918, 0.8393, 0.7112], ["O", "2i", 0.1053, 0.7296, 0.2981], ["O", "2i", 0.335, 0.145, 0.6404], ["Cl", "2i", 0.2215, 0.1768, 0.108]], "relaxed_in": "r²SCAN+rVV10", "starting_structure": "a measured one from the Crystallography Open Database"}, "values": {"sites": {"N": {"Vzz_1e21_V_per_m2": -4.52, "asymmetry": 0.43, "isotope": "14N", "quadrupole_coupling_size_MHz": 2.23, "highest_NQR_line_MHz": 1.92}, "H1": {"Vzz_1e21_V_per_m2": 2.59, "asymmetry": 0.09, "isotope": "2H", "quadrupole_coupling_size_MHz": 0.179, "highest_NQR_line_MHz": 0.138}, "H2": {"Vzz_1e21_V_per_m2": 2.6, "asymmetry": 0.07, "isotope": "2H", "quadrupole_coupling_size_MHz": 0.18, "highest_NQR_line_MHz": 0.138}, "H3": {"Vzz_1e21_V_per_m2": 2.58, "asymmetry": 0.08, "isotope": "2H", "quadrupole_coupling_size_MHz": 0.178, "highest_NQR_line_MHz": 0.137}, "H4": {"Vzz_1e21_V_per_m2": 2.73, "asymmetry": 0.05, "isotope": "2H", "quadrupole_coupling_size_MHz": 0.189, "highest_NQR_line_MHz": 0.144}, "H5": {"Vzz_1e21_V_per_m2": 2.54, "asymmetry": 0.08, "isotope": "2H", "quadrupole_coupling_size_MHz": 0.176, "highest_NQR_line_MHz": 0.135}, "H6": {"Vzz_1e21_V_per_m2": 2.74, "asymmetry": 0.07, "isotope": "2H", "quadrupole_coupling_size_MHz": 0.19, "highest_NQR_line_MHz": 0.145}, "H7": {"Vzz_1e21_V_per_m2": 2.58, "asymmetry": 0.08, "isotope": "2H", "quadrupole_coupling_size_MHz": 0.178, "highest_NQR_line_MHz": 0.137}, "H8": {"Vzz_1e21_V_per_m2": 2.59, "asymmetry": 0.09, "isotope": "2H", "quadrupole_coupling_size_MHz": 0.179, "highest_NQR_line_MHz": 0.138}, "H9": {"Vzz_1e21_V_per_m2": 2.71, "asymmetry": 0.06, "isotope": "2H", "quadrupole_coupling_size_MHz": 0.187, "highest_NQR_line_MHz": 0.143}, "H10": {"Vzz_1e21_V_per_m2": 3.26, "asymmetry": 0.09, "isotope": "2H", "quadrupole_coupling_size_MHz": 0.225, "highest_NQR_line_MHz": 0.174}, "H11": {"Vzz_1e21_V_per_m2": 2.65, "asymmetry": 0.08, "isotope": "2H", "quadrupole_coupling_size_MHz": 0.183, "highest_NQR_line_MHz": 0.141}, "H12": {"Vzz_1e21_V_per_m2": 2.58, "asymmetry": 0.06, "isotope": "2H", "quadrupole_coupling_size_MHz": 0.178, "highest_NQR_line_MHz": 0.136}, "H13": {"Vzz_1e21_V_per_m2": 2.68, "asymmetry": 0.06, "isotope": "2H", "quadrupole_coupling_size_MHz": 0.185, "highest_NQR_line_MHz": 0.141}, "Pd": {"Vzz_1e21_V_per_m2": null}, "C1": {"Vzz_1e21_V_per_m2": 3.71, "asymmetry": 0.15}, "C2": {"Vzz_1e21_V_per_m2": 4.07, "asymmetry": 0.32}, "C3": {"Vzz_1e21_V_per_m2": 3.51, "asymmetry": 0.18}, "C4": {"Vzz_1e21_V_per_m2": 2.95, "asymmetry": 0.17}, "C5": {"Vzz_1e21_V_per_m2": 3.7, "asymmetry": 0.37}, "C6": {"Vzz_1e21_V_per_m2": 3.18, "asymmetry": 0.09}, "O1": {"Vzz_1e21_V_per_m2": -18.3, "asymmetry": 0.98, "isotope": "17O", "quadrupole_coupling_size_MHz": 11.3, "highest_NQR_line_MHz": 3.01}, "O2": {"Vzz_1e21_V_per_m2": -19.1, "asymmetry": 0.9, "isotope": "17O", "quadrupole_coupling_size_MHz": 11.8, "highest_NQR_line_MHz": 3.18}, "Cl": {"Vzz_1e21_V_per_m2": 16.3, "asymmetry": 0.12, "Vzz_axis": "towards a neighbouring Pd", "isotope": "35Cl", "quadrupole_coupling_size_MHz": 32.1, "highest_NQR_line_MHz": 16.1}}}, "ground_state": {"method": "r²SCAN+rVV10", "program": "dft", "energy_above_hull_meV_per_atom": 202, "magnetic_order": "none"}, "notes_on_the_results": {"notes": ["In 10²¹ V/m², Vzz comes out as −15.4 (asymmetry 0.08) at Pd. That isn't given as a value, since it's what is left of large parts that cancel, on which our codes have disagreed.", "By Löwdin's projections, Cl's p orbital along the axis of Vzz holds 1.68 electrons, and the two across it 1.95 each on average. These counts move charge from anions to cations, so they compare only between sites with like neighbours, and to about 0.03 electron. In our tests such counts followed large changes of a gradient, but not always those of about 10%.", "Where the asymmetry is near 1, Vzz's sign and axis say little."]}, "run_times": {"this_property": ["r²SCAN+rVV10 single point with electric field gradients (47 atoms, 112 k-points): 29 s on 16 vCPUs (Intel Xeon).", "r²SCAN+rVV10 single point (47 atoms, 112 k-points): 39 s on 16 vCPUs (Intel Xeon).", "Together these used 18 vCPU-minutes."]}}